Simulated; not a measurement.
{"formula": "Tl3MnV2F9", "space_group": "P-3m1", "property": "electric field gradients and quadrupole couplings", "method": {"name": "r²SCAN+U (U = 1.7 eV on Mn and 1 eV on V)", "program": "dft", "known_error": "In our tests on 74 crystals, none a known magnet or with a U, 83 quadrupole couplings lay typically 10% from the measured ones, but small ones can be far off, and in four salts with nearly degenerate d orbitals Fe's Mössbauer splittings were mostly 1.6 to 3 times too large."}, "notes": ["The gradients are for atoms at rest. Vzz is the tensor's principal value of largest size. A coupling is the size of eQVzz/h, for the isotope's tabulated quadrupole moment Q (Stone, IAEA, INDC(NDS)-0833, 2021). A site's number counts its element's sites in the structure's order.", "Spin–orbit coupling is left out, which can move the gradients at and beside Tl. In our tests it moved some heavy elements' by next to nothing, and Bi's in Bi₂Se₃ by over half.", "We haven't compared a gradient at Tl1 and Tl2 with measurement, so the known error doesn't cover it.", "The remaining notes are on the crystal's structure and ground state.", "In our tests on five chlorides and bromides, the gap in r²SCAN with a U was up to 1.5 eV too narrow. We have tested no fluoride, whose gap may be several eV too narrow.", "With spin–orbit coupling a gap in r²SCAN+U is usually too narrow, so it needn't be nearer the real one than the gap without.", "r²SCAN+U can choose the wrong magnetic order, or give one to a crystal that really has none."], "caution": "The crystal's structure or ground state is in some doubt; see the notes after the results.", "values": {"sites": {"Tl1": {"Vzz_1e21_V_per_m2": 0.22, "asymmetry": 0.0}, "Tl2": {"Vzz_1e21_V_per_m2": -0.156, "asymmetry": 0.0}, "Mn": {"Vzz_1e21_V_per_m2": -0.079, "asymmetry": 0.0, "isotope": "55Mn", "quadrupole_coupling_size_MHz": 0.629, "highest_NQR_line_MHz": 0.189}, "V": {"Vzz_1e21_V_per_m2": 0.016, "asymmetry": 0.0, "Vzz_axis": "along c", "isotope": "51V", "quadrupole_coupling_size_MHz": 0.02, "highest_NQR_line_MHz": 0.004}, "F1": {"Vzz_1e21_V_per_m2": 6.73, "asymmetry": 0.01}, "F2": {"Vzz_1e21_V_per_m2": 6.37, "asymmetry": 0.0}}}, "structure": {"cell": {"a": 5.951, "c": 7.289}, "sites": [["Tl", "1a", 0, 0, 0], ["Tl", "2d", "1/3", "2/3", 0.3316], ["Mn", "1b", 0, 0, 0.5], ["V", "2d", "1/3", "2/3", 0.835], ["F", "3e", 0.5, 0, 0], ["F", "6i", 0.1678, 0.8322, 0.6686]], "relaxed_in": "r²SCAN+U (U = 1.7 eV on Mn and 1 eV on V)", "starting_structure": "a calculated one from the Alexandria database"}, "ground_state": {"method": "r²SCAN+U", "program": "dft", "energy_above_hull_meV_per_atom": 1, "magnetic_order": "ferrimagnetic", "kind_of_order_is_decided_in_this_method": false}, "notes_on_the_results": {"notes": ["By Löwdin's projections, V's d orbitals hold 3.48 electrons, and dxy + dx²−y² − (dxz + dyz)/2 − dz² is 0.00, with z along the axis of Vzz. These counts move charge from anions to cations, so they compare only between sites with like neighbours, and to about 0.03 electron. A positive imbalance makes Vzz more positive, but uneven p orbitals, which aren't counted, often outweigh it.", "The gradients are those of the magnetic state, whose order, uneven filling of the orbitals or slight distortion can give a site a gradient or an asymmetry that the structure's symmetry forbids. Where it makes a site's atoms differ, the largest is given. Vzz runs from +0.013 to +0.016 at V and from −0.16 to −0.09 at Tl2. An NQR line leaves out the hyperfine field of that order, which would split it.", "The remaining notes are on the crystal's structure and ground state.", "The magnetic order is undecided, since the lowest states are too close to rank with confidence.", "In rougher runs, whose k-points may differ, another magnetic order lies only 0.2 meV per Mn or V atom above the one that is given, and has a gap in r²SCAN+U that is about 0.3 eV narrower."]}, "run_times": {"this_property": ["r²SCAN+U single point with electric field gradients (15 atoms, 288 k-points, spin-polarised): 41 s on 16 vCPUs (Intel Xeon).", "r²SCAN+U single point (15 atoms, 288 k-points, spin-polarised): 50 s on 16 vCPUs (Intel Xeon).", "Together these used 24 vCPU-minutes."]}}